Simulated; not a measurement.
{"formula": "C2H4O6P2Sn2", "space_group": "P2_1/c", "property": "surface energy and band edges", "of": {"face": "(0 1 0)", "termination": "O, with O at 0.15 Å and Sn at 0.77 Å beneath it as cut"}, "method": {"name": "r²SCAN+rVV10 on a slab, with HSE06 for the band edges that are marked so", "program": "dft", "known_error": "In our tests on ten faces, ionisation energies were on average 0.4 eV off in HSE06 and 0.8 in r²SCAN, and up to 1.1 and 1.7 too low (MgO), and seven faces' affinities 0.3 and 0.4 eV off on average, and up to 0.9 and 1.2; the surface energy is untested."}, "notes": ["The band edges are the crystal's own, and leave out the face's states in the gap.", "The cut breaks 6.9 Sn–O (2.11 Å) bonds per nm², besides 6.9 Sn–O (2.80 Å) contacts, for the two new faces together.", "The slab is bare and stoichiometric. A learned potential (PET-OMat) chose its cut and starting positions, from which r²SCAN+rVV10 relaxed it, with its middle held. A reconstruction may have been missed.", "The values leave out spin–orbit coupling.", "The remaining notes are on the crystal's structure and ground state.", "The gap in r²SCAN+rVV10 is typically 20 to 30% too narrow, by our tests."], "caution": "Some of these results are doubtful; see the notes after them.", "values": {"surface_energy_J_per_m2": 0.66, "ionisation_energy_eV": 5.53, "electron_affinity_eV": 1.54, "ionisation_energy_hse06_eV": 5.86, "electron_affinity_hse06_eV": 1.12, "gap_at_face_eV": 3.76, "empty_surface_states_below_conduction_bottom_eV": 0.24, "tensile_surface_stress_averaged_over_directions_N_per_m": -0.3, "outer_atoms_move_out_from_slab_middle_A": {"O": 0.56}}, "structure": {"cell": {"a": 4.614, "b": 13.357, "c": 6.411, "beta": 99.71}, "sites": [["Sn", "4e", 0.1124, 0.1537, 0.0206], ["H", "4e", 0.1988, 0.5126, 0.8564], ["H", "4e", 0.4719, 0.0725, 0.683], ["C", "4e", 0.4104, 0.5415, 0.9372], ["P", "4e", 0.3242, 0.6435, 0.1], ["O", "4e", 0.1157, 0.7114, 0.9512], ["O", "4e", 0.1873, 0.5972, 0.2789], ["O", "4e", 0.3898, 0.2005, 0.3096]], "relaxed_in": "r²SCAN+rVV10", "starting_structure": "a measured one from the Crystallography Open Database", "slab": {"atoms": 64, "thickness_A": 26.7, "surface_cell": {"a": 4.61, "b": 6.41, "gamma": 99.7}}}, "ground_state": {"method": "r²SCAN+rVV10", "program": "dft", "energy_above_hull_meV_per_atom": 9, "magnetic_order": "none"}, "notes_on_the_results": {"notes": ["Relaxing moves Sn atoms by up to 2.4 Å, so the values are of a face that has rearranged, and may no longer end as it was cut."]}, "run_times": {"this_property": ["The learned potential PET-OMat, first guess at the structure, which DFT may not use (32 atoms): 13 s on 4 vCPUs (Intel Xeon).", "The learned potential PET-OMat, screening and relaxations of candidate slabs, 4 runs: from 4.1 min (at most 128 atoms, 1 face) to 24 min (at most 128 atoms, 15 faces) on 16 vCPUs, summing to 48 min.", "r²SCAN+rVV10 relaxation in a fixed cell, 6 runs (cell with vacuum): from 19 s (32 atoms, 12 k-points, 7 steps) to 2.5 min (96 atoms, 8 k-points, 10 steps) on 16 vCPUs, summing to 7.5 min.", "r²SCAN+rVV10 single point, 11 runs: from 8 s (32 atoms, 40 k-points) to 58 s (160 atoms, 6 k-points, cell with vacuum) on 16 vCPUs, summing to 4.2 min.", "r²SCAN+rVV10 single point (32 atoms, 6 k-points, cell with vacuum): 17 s on 4 vCPUs (AMD EPYC).", "r²SCAN+rVV10 single point with band energies, 3 runs (cell with vacuum): from 47 s (64 atoms, 20 k-points, bands at 29 k-points) to 2.7 min (160 atoms, 6 k-points, bands at 17 k-points) on 16 vCPUs, summing to 5.6 min.", "r²SCAN+rVV10 single point with band energies, 2 runs (32 atoms, bands at 1 k-point): 10 s (12 k-points) and 13 s (20 k-points) on 4 vCPUs (AMD EPYC).", "HSE06 single point with band energies (32 atoms, 12 k-points, bands at 4 k-points): 20 s on 16 vCPUs (AMD EPYC).", "HSE06 single point, 3 runs (cell with vacuum): from 24 s (32 atoms, 6 k-points) to 52 s (96 atoms, 2 k-points) on 16 vCPUs (AMD EPYC), summing to 2.1 min.", "Together these used 18 vCPU-hours.", "These runs were for 3 cuts of its faces together."]}}